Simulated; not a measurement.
{"property": "binding energies and charge levels of a defect pair", "host": "monoclinic HfO₂", "formula": "HfO2", "space_group": "P2_1/c", "defect": "Zr on a site of Hf next to Zr on a site of Hf", "symbol": "Zr_Hf–Zr_Hf", "method": "The defects' values and the gaps are calculated by DFT, and not measured. The main ones are the hybrid HSE06's, with PBE0's and r²SCAN's beside them where those were obtained. The program is the DFT code, a plane-wave PAW code, at 420 eV, with one mean-value k-point in each supercell. In every functional the cell is held at r²SCAN's lattice, and the host's sites and the distances between them are r²SCAN's. At each charge r²SCAN relaxed many starts in the small cell (sites, bonds made or broken, spins and random moves), and the best of those in the main cell. HSE06 then relaxed the best few at the charges that might be stable, with further starts where a carrier might settle on one atom. PBE0, whose gap is wider, relaxed HSE06's lowest states again. Charged cells have Kumagai and Oba's correction (Phys. Rev. B 89, 195205), by our own code, with the static permittivity. Band edges are the perfect crystal's in the same functional, a hybrid's from a coarse mesh plus r²SCAN's change to a fine one, and they aren't shifted to the measured gap. As a check of the size, r²SCAN's lowest structures were relaxed again in the large cell. There is no spin–orbit coupling, dispersion term or vibrational energy. Each run's spin is collinear and fixed. Open shells with no net spin were tried only on dangling bonds in a covalent crystal, or where some moments had turned over by themselves. Holes on separate anions were mostly tried only with parallel spins, so their net spin is undecided.", "known_error": "Against 60 measured levels of pairs, most of them in Si and none a deep one in an oxide, this method's HSE06 missed by 0.09 eV on average and by at most 0.42, so close levels or spins may be in the wrong order, and 14 of the 60 came out metastable or at or beyond a band's edge. Against 18 measured binding energies HSE06 missed by 0.21 eV on average and by at most 0.74, nearly always binding too strongly. Other functionals' values weren't checked against measurements. Levels in wide-gap oxides and nitrides are probably less sure, since they move with the share of exact exchange. The large cell moved about 95% of r²SCAN's levels and bindings by 0.09 eV or less, though it tends to move a layered host's further. Searching 61 defects again, with three times the random moves, found a lower state in HSE06 for 5 of them, by 0.2 to 0.5 eV, and at 7 of 183 stable charges.", "definitions": "The two parts are nearest neighbours of their kinds of site, and an interstitial lies beside its partner or on an atom beside it. A binding energy is the separate parts' energy less the pair's, so it's positive where they attract. At a fixed charge the parts share it in the cheapest way that their counted states allow, which may leave a hole (h⁺) or an electron (e⁻) to the crystal. At a given Fermi level each has its own stable charge, and electrons come and go at that level. A neutral defect is the lowest of its neutral state and its charged ones with their carriers given to the crystal, at the band's edge or self-trapped. Each charge has the lowest sites, shape and spin that were found for it, so a level may join states on unlike sites. Levels are thermodynamic. Stable charges, structures and unlabelled values are HSE06's. A level at or just beyond an edge is of a localised state, and may lie inside the real gap, above all where HSE06's is too narrow. Another functional's values are for the same charges, from its own valence band, and may lie outside its own gap. They're left out where no such state was obtained in it, or its lowest isn't counted. A state isn't counted if a carrier has over 30% of its weight spread on the far half of the atoms, so shallow, hydrogen-like levels are missing, and such a donor or acceptor shows as charged across the gap. Nor is one in which the host breaks down at an extreme charge, by joining its anions with more holes than the parts bring or by further atoms leaving their sites, though most that have a milder charge's shape do count, as do most pairs with v_O at +2. Such states weren't searched in full. A state's energy is its cell's less the perfect cell's, with its electrons exchanged at the valence band's top and no reservoir for its atoms. Its nearest atoms are in Å from its middle. An atom's moment is the spin in its share of the cell, which can be a neighbour's dangling bond's. A small v is a vacancy.", "band_gap_eV": {"HSE06": 5.69, "PBE0": 6.45, "r2SCAN": 4.59}, "binding_energies": {"at_fixed_charge": [{"reaction": "Zr_Hf(0) + Zr_Hf(0) → Zr_Hf–Zr_Hf(0)", "binding_eV": {"HSE06": 0.0, "PBE0": 0.0, "r2SCAN": 0.0, "r2SCAN_in_the_large_cell": 0.0}}, {"reaction": "Zr_Hf(-1) + Zr_Hf(0) → Zr_Hf–Zr_Hf(-1)", "binding_eV": {"HSE06": 0.1, "PBE0": 0.11, "r2SCAN": 0.1}}], "by_fermi_level_in_HSE06": [{"fermi_level": "the host's own trapped hole's", "reaction": "Zr_Hf(0) + Zr_Hf(0) → Zr_Hf–Zr_Hf(0)", "binding_eV": {"HSE06": 0.0}}, {"fermi_level": "mid-gap", "reaction": "Zr_Hf(0) + Zr_Hf(0) → Zr_Hf–Zr_Hf(0)", "binding_eV": {"HSE06": 0.0}}, {"fermi_level": "the conduction band's bottom", "reaction": "Zr_Hf(-1) + Zr_Hf(-1) → Zr_Hf–Zr_Hf(-1) + e⁻", "binding_eV": {"HSE06": 0.0}}], "between_neutral_defects_in_HSE06": {"binding_eV": {"HSE06": 0.0}, "with_their_carriers_in_the_crystal": []}, "further_apart_in_r2SCAN": {"charge": 0, "about": "Some pairings beyond nearest neighbours, on the nearest pair's kinds of site, each relaxed once at its spin, with no search. A negative energy means that it's bound more strongly.", "pairings": [{"sites_apart_Å": 4.54, "energy_above_the_nearest_pair_eV": {"r2SCAN": 0.0}}]}}, "stable_charges_in_HSE06": [0, -1], "charge_transition_levels": [{"transition": "(0/-1)", "above_valence_band_eV": {"HSE06": 5.48, "PBE0": 5.88, "r2SCAN": 4.61, "r2SCAN_in_the_large_cell": 4.61}, "below_conduction_band_in_HSE06_eV": 0.21}], "parts_alone": {"Zr_Hf": {"stable_charges_in_HSE06": [0, -1], "charge_transition_levels": [{"transition": "(0/-1)", "above_valence_band_eV": {"HSE06": 5.58, "PBE0": 5.99, "r2SCAN": 4.71}, "below_conduction_band_in_HSE06_eV": 0.11}]}}, "states": [{"method": "HSE06", "charge": 0, "stable_for_fermi_levels_eV": [0.0, 5.48], "net_spin_μB": 0, "structure": "One Zr lies on a 7-fold site of Hf, with 7 O at 2.04 to 2.26 Å. One Zr lies on a 7-fold site of Hf, with 7 O at 2.04 to 2.26 Å. Those two atoms are 3.56 Å apart.", "energy_eV": {"HSE06": 23071.351}, "of_which_Kumagai_Oba_correction_eV": 0, "nearest_atoms": ["Zr 0.90 0.22 1.52", "Zr -0.90 -0.22 -1.52", "O 2.07 1.72 0.80", "O -2.07 -1.73 -0.80", "O 2.62 -0.87 1.81", "O -2.62 0.87 -1.81", "O 1.64 0.87 3.42", "O -1.64 -0.87 -3.42", "O -0.24 1.27 -0.11", "O 0.24 -1.27 0.11", "O 0.68 -1.34 -2.50", "O -0.68 1.34 2.50", "O 0.20 1.34 -2.73", "O -0.20 -1.34 2.73"]}, {"method": "HSE06", "charge": -1, "stable_for_fermi_levels_eV": [5.48, 5.69], "net_spin_μB": 1, "structure": "One Zr lies on a 7-fold site of Hf, with 7 O at 2.10 to 2.27 Å. One Zr lies on a 7-fold site of Hf, with 7 O at 2.09 to 2.30 Å. Those two atoms are 3.28 Å apart. Its largest moments, in μB, are 0.31 on Zr and 0.24 on Zr.", "energy_eV": {"HSE06": 23076.827}, "of_which_Kumagai_Oba_correction_eV": 0.222, "nearest_atoms": ["Zr 1.05 1.24 0.22", "Zr -1.05 -1.24 -0.22", "O -2.35 0.19 0.59", "O 2.27 2.79 -0.50", "O 2.83 0.16 0.53", "O -1.84 -0.64 -2.10", "O -2.84 -2.37 -0.48", "O 0.60 -0.23 -1.28", "O -0.49 2.41 1.23", "O 1.85 1.94 2.13", "O -0.43 -2.80 1.23", "O 0.04 -0.28 1.48", "O -0.04 2.35 -1.43", "O 0.00 -2.90 -1.41"], "next_state_found": {"method": "HSE06", "higher_by_eV": {"HSE06": 0.07}, "net_spin_μB": 1, "structure": "One Zr lies on a 7-fold site of Hf, with 7 O at 1.99 to 2.28 Å. One Zr lies on a 7-fold site of Hf, with 7 O at 2.10 to 2.29 Å. Those two atoms are 3.90 Å apart. Its largest moments, in μB, are 0.43 on Zr."}}, {"method": "HSE06", "charge": -2, "stable_for_fermi_levels_eV": null, "net_spin_μB": 0, "structure": "One Zr lies on a 7-fold site of Hf, with 7 O at 2.12 to 2.26 Å. One Zr lies on a 7-fold site of Hf, with 7 O at 2.10 to 2.33 Å. Those two atoms are 3.16 Å apart.", "energy_eV": {"HSE06": 23082.563}, "of_which_Kumagai_Oba_correction_eV": 0.619}, {"method": "HSE06", "charge": -3, "stable_for_fermi_levels_eV": null, "net_spin_μB": 1, "structure": "One Zr lies on a 7-fold site of Hf, with 7 O at 2.13 to 2.28 Å. One Zr lies on a 7-fold site of Hf, with 7 O at 2.10 to 2.32 Å. Those two atoms are 3.19 Å apart. Its largest moments, in μB, are 0.33 on Zr and 0.16 on Zr.", "energy_eV": {"HSE06": 23088.626}, "of_which_Kumagai_Oba_correction_eV": 1.186}, {"method": "HSE06", "charge": -4, "stable_for_fermi_levels_eV": null, "net_spin_μB": 0, "structure": "One Zr lies on a 7-fold site of Hf, with 7 O at 2.05 to 2.36 Å. One Zr lies on a 7-fold site of Hf, with 7 O at 2.05 to 2.36 Å. Those two atoms are 3.30 Å apart.", "energy_eV": {"HSE06": 23094.66}, "of_which_Kumagai_Oba_correction_eV": 1.804}, {"method": "HSE06", "charge": -5, "stable_for_fermi_levels_eV": null, "net_spin_μB": 1, "structure": "One Zr lies on a 7-fold site of Hf, with 7 O at 2.00 to 2.36 Å. One Zr lies 0.33 Å from a 7-fold site of Hf, with 7 O at 2.10 to 2.47 Å. Those two atoms are 3.30 Å apart. Its largest moments, in μB, are 0.49 on Zr and 0.17 on Hf.", "energy_eV": {"HSE06": 23101.343}, "of_which_Kumagai_Oba_correction_eV": 2.674}, {"method": "HSE06", "charge": -6, "stable_for_fermi_levels_eV": null, "net_spin_μB": 0, "structure": "One Zr lies on a 7-fold site of Hf, with 7 O at 2.14 to 2.35 Å. One Zr lies on a 7-fold site of Hf, with 7 O at 2.05 to 2.37 Å. Those two atoms are 3.52 Å apart.", "energy_eV": {"HSE06": 23107.699}, "of_which_Kumagai_Oba_correction_eV": 3.768}], "search": {"charges_tried": [-6, -5, -4, -3, -2, -1, 0, 1], "r2SCAN_relaxations_in_the_small_cell": 379, "r2SCAN_relaxations_in_the_main_cell": 42, "HSE06_relaxations": 22}, "host_crystal": {"lattice": "relaxed in r²SCAN", "primitive_cell_Å": ["5.1140 0.0000 -0.0063", "0.0000 5.1815 0.0000", "-0.8642 0.0000 5.2243"], "atoms_Å": ["Hf 0.8923 0.2168 1.5230", "Hf 3.3574 4.9648 3.6950", "Hf 3.7896 2.8075 1.0828", "Hf 0.4602 2.3740 4.1351", "O -0.1845 3.8465 2.7241", "O 4.4343 1.3350 2.4938", "O 4.0022 1.2557 5.1060", "O 0.2476 3.9258 0.1120", "O 1.6318 0.8613 3.4243", "O 2.6180 4.3202 1.7937", "O 2.1859 3.4521 4.4058", "O 2.0639 1.7294 0.8121"], "static_permittivity_in_r2SCAN_xx_yy_zz": [19.8, 18.3, 15.0], "supercells": {"small": {"atoms": 96, "nearest_image_Å": 10.6}, "main": {"atoms": 144, "nearest_image_Å": 12.4, "matrix": [[-1, 2, -1], [1, 2, 1], [2, -1, -1]], "k_point": [0.23, -0.23, -0.208]}, "large": {"atoms": 288, "nearest_image_Å": 15.9}}}, "notes_on_the_results": {"notes_with_values_in_HSE06_unless_they_name_another_method": ["In HSE06 the host traps a hole by itself, 0.10 eV from the band's edge, so a further one that a defect holds no more than 0.05 eV deeper isn't counted."]}, "run_times": ["search of many r²SCAN relaxations, four at a time, in the small cell, 9 runs (96 atoms): 1,062 to 3,346 s each on 16 vCPUs (AMD EPYC).", "r²SCAN relaxation, in the main cell, 44 runs: 75 to 708 s each on 8 vCPUs (AMD EPYC, Intel Xeon).", "HSE06 band edges, in the primitive cell (12 atoms): 17 s on 32 vCPUs (AMD EPYC).", "r²SCAN band edges, in the primitive cell, 2 runs (12 atoms): 8 to 42 s each on 32 vCPUs (AMD EPYC).", "HSE06 relaxation, in the main cell, 23 runs: 7 to 33 s each on one H100.", "r²SCAN relaxation, in the large cell: 94 s on 32 vCPUs (AMD EPYC).", "r²SCAN relaxation, in the large cell, 3 runs: 6 to 10 s each on one H100.", "PBE0 relaxation, in the main cell, 5 runs: 6 to 22 s each on one H100.", "PBE0 band edges, in the primitive cell (12 atoms): 15 s on 32 vCPUs (AMD EPYC)."]}